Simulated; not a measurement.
{"formula": "Ba2GaSn", "space_group": "P2_1/m", "property": "magnetic ordering temperature, exchange couplings and magnons", "method": {"name": "r²SCAN linear response, with a classical Monte Carlo", "program": "The DFT code and UppASD 6.0.2", "known_error": "Our tests had too few crystals with such spins to give its error."}, "notes": ["These values belong to the calculated collinear order, which may well not be the real one, and another order would have others.", "The spins are turned slightly, with all the electrons free to relax, and the energy is mapped on E = −Σ J e·e over pairs of unit vectors, so a positive J favours parallel spins.", "The model leaves out anisotropy, which can hold a collinear order against a small gain.", "The Curie–Weiss temperature is much rougher than an ordering temperature, and can have the wrong sign where couplings compete.", "A coupling's neighbours are the number of such pairs that an atom of its first site has, on average.", "With the same couplings, quantum spins S would have mean-field and Curie–Weiss temperatures (S + 1)/S times as large as these classical ones.", "The values leave out spin–orbit coupling.", "The remaining notes are on the crystal's structure and ground state.", "r²SCAN can choose the wrong magnetic order, or give one to a crystal that really has none."], "caution": "Some of these results are doubtful; see the notes after them.", "values": {"neel_temperature_K": null, "mean_field_temperature_K": null, "curie_weiss_temperature_K": -11, "model_keeps_the_order": false, "magnon_bandwidth_meV": null, "mean_spins_with_what_they_induce_μB": {"Ga": 0.51}, "chief_couplings": [{"pair": "Ga–Ga", "distance_Å": 4.61, "neighbours": 2, "spins": "parallel", "J_meV": 4.85}, {"pair": "Ga–Ga", "distance_Å": 5.86, "neighbours": 2, "spins": "opposed", "J_meV": -2.68}, {"pair": "Ga–Ga", "distance_Å": 5.86, "neighbours": 2, "spins": "opposed", "J_meV": 0.04}, {"pair": "Ga–Ga", "distance_Å": 5.9, "neighbours": 2, "spins": "opposed", "J_meV": -2.01}, {"pair": "Ga–Ga", "distance_Å": 6.91, "neighbours": 2, "spins": "parallel", "J_meV": -0.59}, {"pair": "Ga–Ga", "distance_Å": 9.22, "neighbours": 2, "spins": "parallel", "J_meV": -1.59}, {"pair": "Ga–Ga", "distance_Å": 10.29, "neighbours": 2, "spins": "parallel", "J_meV": 0.66}]}, "structure": {"cell": {"a": 6.914, "b": 4.609, "c": 10.033, "beta": 107.89}, "sites": [["Ba", "2e", 0.2026, 0.25, 0.425], ["Ba", "2e", 0.712, 0.25, 0.9365], ["Ga", "2e", 0.1537, 0.25, 0.7836], ["Sn", "2e", 0.6481, 0.25, 0.2832]], "relaxed_in": "r²SCAN", "starting_structure": "a calculated one from the Alexandria database"}, "ground_state": {"method": "r²SCAN", "program": "dft", "energy_above_hull_meV_per_atom": 45, "magnetic_order": "antiferromagnetic"}, "notes_on_the_results": {"notes": ["No d or f shell in it has a moment of over 0.25 μB, so the model takes the atoms with the largest moments for its spins. Such moments needn't act as rigid spins, so its temperatures may be far off.", "In this calculation it is an insulator, with a gap of 0.24 eV. That is judged on a k-mesh, between whose points so narrow a gap may close.", "All of one atom's couplings add up to: Ga +17.6 meV. In such a sum each counts as positive where it favours this order. The model fades them out between 7 and 14 Å, and each sum is of the faded ones, though the chief couplings are given whole. In the model, parallel spins lie 10 meV per spin above this order, with the structure held.", "Cooled in UppASD, the model ends in another collinear order, 1.2 meV per spin below this order. That gain is 11.6% of the cooled state's energy. In that state the Ga–Ga pairs at 5.86 Å that are opposed in this order have a mean cosine of 0.00, and the Ga–Ga pairs at 6.91 Å that are parallel in this order have a mean cosine of −1.00.", "In a classical Monte Carlo (UppASD) the cooled state orders at 49 K, against 77 K in mean field. Since that state isn't the collinear order that was calculated, neither of its temperatures is given as a value.", "The response is on a k-mesh of 96 points, with a smearing of 0.05 eV.", "The remaining notes are on the crystal's structure and ground state.", "In r²SCAN, a gap as narrow as this crystal's is often half the real one, or less."]}, "run_times": {"this_property": ["r²SCAN single point (8 atoms, 50 k-points, spin-polarised, light settings): 19 s on 4 vCPUs (AMD EPYC).", "r²SCAN single point with exchange couplings (8 atoms, 96 k-points, spin-polarised): 5.9 min on 16 vCPUs (Intel Xeon).", "UppASD, classical Heisenberg Monte Carlo temperature scan with the model's ground state (2 spins and 76 couplings per cell, supercells of some thousands of spins): 2.1 min on 2 vCPUs (AMD EPYC).", "Together these used 1.7 vCPU-hours."]}}